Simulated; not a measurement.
{"formula": "Au2ZrSn", "space_group": "I4/mmm", "property": "Mössbauer parameters", "of": {"nucleus": "197Au"}, "method": {"name": "r²SCAN", "program": "dft", "known_error": "Those of linear gold(I) were 11 to 38% too small, and those of square-planar gold(III) up to 1.9 mm/s off, most of all where the measured one is near zero."}, "notes": ["Spin–orbit coupling is left out, which can move the gradients at and beside Au and Sn. In our tests it moved some heavy elements' by next to nothing, and Bi's in Bi₂Se₃ by over half.", "The line was fitted to shifts from −1.47 to +2.45 mm/s, so one outside that range may be further off."], "structure": {"cell": {"a": 4.296, "c": 8.577}, "sites": [["Au", "4d", 0, 0.5, 0.25], ["Zr", "2a", 0, 0, 0], ["Sn", "2b", 0, 0, 0.5]], "relaxed_in": "r²SCAN", "starting_structure": "a calculated one from the Alexandria database"}, "values": {"sites": {"Au": {"isomer_shift_mm_per_s": null, "quadrupole_splitting_mm_per_s": -0.64, "Vzz_1e21_V_per_m2": -6.04, "asymmetry": 0, "Vzz_axis": "along c"}}}, "ground_state": {"method": "r²SCAN", "program": "dft", "energy_above_hull_meV_per_atom": 97, "magnetic_order": "none"}, "notes_on_the_results": {"notes": ["The parameters are for atoms at rest. Velocities are for the γ ray of 77.3 keV. The splitting has the sign of eQVzz, for the ground level's tabulated quadrupole moment Q of +547 mb (Stone, IAEA, INDC(NDS)-0833, 2021).", "At Au the isomer shift comes out as +3.54 mm/s.", "By Löwdin's projections in the DFT code, Au's d orbitals hold 9.64 electrons, and dxy + dx²−y² − (dxz + dyz)/2 − dz² is +0.05, with z along the axis of Vzz. These counts move charge from anions to cations, so they compare only between sites with like neighbours, and to about 0.03 electron. A positive imbalance makes Vzz more positive, but uneven p orbitals, which aren't counted, often outweigh it.", "The isomer shift is against a source in Pt, from the density at the nucleus by a straight line that is fitted to the measured shifts of 12 sites. It misses those by nearly a fifth of their range, so the shift isn't given as a value."]}, "run_times": {"this_property": ["r²SCAN single point with electric field gradients (4 atoms, 16,000 k-points): 94 s on 4 vCPUs (Intel Xeon).", "r²SCAN single point with electric field gradients on a coarser k-mesh as a check (4 atoms, 5,488 k-points): 64 s on 4 vCPUs (Intel Xeon).", "r²SCAN single point (4 atoms, 3,200 k-points): 31 s on 4 vCPUs (Intel Xeon).", "Together these used 13 vCPU-minutes."]}}